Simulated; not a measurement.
{"formula": "In2GeS", "space_group": "I-42d", "property": "lattice thermal conductivity", "of": {"temperature_K": 300}, "method": {"name": "the phonons' Boltzmann equation with three-phonon, four-phonon and isotope scattering, and wave-like tunnelling between branches, on forces from r²SCAN+rVV10", "program": "The DFT code, phono3py 4.13 and FourPhonon 1.3, with our own scripts for the force constants", "known_error": "In our test of r²SCAN near 300 K on 44 crystals that are bonded in three dimensions, it lay typically 13% above single crystals' measured values and 50% above polycrystals', and one in ten was off by a factor of 2."}, "notes": ["The crystal is taken as perfectly ordered, and any mixing of its elements on one kind of site, as in a solid solution, would usually lower the conductivity, and greatly if their masses differ widely.", "The conductivity is a mean over directions, for the perfect lattice as it is at 0 K, whether or not that survives to this temperature.", "The force constants were fitted to the forces in 140 randomly displaced supercells, with Born charges found by perturbation theory with r²SCAN.", "The strongest bonds set the cubic forces' share, which says little of a loosely held atom.", "The carriers' medians are weighted by the heat that each mode carries, and that of the free path needn't be the product of the other two. These medians follow whichever modes still carry the heat, so more scattering can raise them.", "Branches are counted from the lowest at each wavevector.", "The phonons' mesh has 1,210 wavevectors, and a listed mode's share of the heat is that of all its equivalent wavevectors together. The modes nearest Γ also stand for the longer waves that the mesh misses, so their shares, and those of the lowest frequencies, depend on the mesh. The four-phonon rates are sampled at random, so the lifetime and share of a mode that is scattered mostly that way can be far off.", "Tunnelling between branches is in the conductivity, and is left out of the shares of the heat and of the medians.", "The grains' walls are taken to scatter every phonon. The values by axis within one grain have the bulk crystal's tunnelling.", "Wavevectors q are in the reciprocal axes of the conventional cell."], "caution": "The crystal's structure or ground state is in some doubt; see the notes after the results.", "structure": {"cell": {"a": 5.979, "c": 12.264}, "sites": [["In", "8d", 0.2425, 0.25, 0.125], ["Ge", "4a", 0, 0, 0], ["S", "4b", 0, 0, 0.5]], "relaxed_in": "r²SCAN+rVV10", "starting_structure": "a calculated one from the Alexandria database"}, "values": {"conductivity_W_per_m_K": 8.4, "conductivity_by_axis_W_per_m_K": {"a": 8.6, "b": 8.6, "c": 8.0}, "isotopically_pure_conductivity_W_per_m_K": 8.5, "conductivity_in_100_nm_grains_W_per_m_K": 4.1, "conductivity_by_axis_within_one_100_nm_grain_W_per_m_K": {"a": 4.2, "b": 4.2, "c": 3.8}, "frequency_below_which_heat_is_carried_in_100_nm_grains_cm-1": {"50%": 48, "90%": 112}, "percent_of_heat_by_the_lowest_three_branches_in_100_nm_grains": 53, "lattice_thermal_diffusivity_mm2_per_s": 5.8, "isochoric_heat_capacity_MJ_per_m3_K": 1.43, "heat_carriers": {"median_free_path_nm": 120, "median_speed_km_per_s": 1.9, "median_lifetime_ps": 62, "percent_of_heat_capacity_that_carries_half_the_heat": 1.3}, "frequency_below_which_heat_is_carried_cm-1": {"50%": 36, "90%": 85}, "percent_of_heat_by_frequency_cm-1": {"0 to 20": 19, "20 to 40": 40, "40 to 60": 20, "60 to 80": 10, "80 to 100": 5, "100 to 120": 3, "over 120": 4}, "percent_of_heat_by_branch": {"1": 26, "2": 27, "3": 20, "4": 3, "5": 2, "6": 4, "7 to 24": 19}, "modes_that_carry_the_most_heat": [{"branch": 3, "at": "q = (1/11, 0, 1/5)", "equivalent_wavevectors": 8, "frequency_cm-1": 31, "speed_km_per_s": 4.0, "lifetime_ps": 98, "percent_of_heat": 3.8}, {"branch": 1, "at": "q = (1/11, 0, 0)", "equivalent_wavevectors": 4, "frequency_cm-1": 12, "speed_km_per_s": 2.4, "lifetime_ps": 390, "percent_of_heat": 3.1}, {"branch": 3, "at": "q = (1/11, 1/11, 0)", "equivalent_wavevectors": 4, "frequency_cm-1": 30, "speed_km_per_s": 4.0, "lifetime_ps": 160, "percent_of_heat": 3.1}, {"branch": 3, "at": "q = (1/11, 0, 0)", "equivalent_wavevectors": 4, "frequency_cm-1": 19, "speed_km_per_s": 3.7, "lifetime_ps": 160, "percent_of_heat": 2.9}, {"branch": 2, "at": "q = (1/11, 0, 0)", "equivalent_wavevectors": 4, "frequency_cm-1": 13, "speed_km_per_s": 2.3, "lifetime_ps": 410, "percent_of_heat": 2.9}, {"branch": 3, "at": "q = (1/11, 1/11, 1/5)", "equivalent_wavevectors": 8, "frequency_cm-1": 40, "speed_km_per_s": 4.1, "lifetime_ps": 50, "percent_of_heat": 1.8}, {"branch": 1, "at": "q = (1/11, 0, 1/5)", "equivalent_wavevectors": 8, "frequency_cm-1": 12, "speed_km_per_s": 1.7, "lifetime_ps": 250, "percent_of_heat": 1.7}, {"branch": 3, "at": "q = (0, 0, 1/5)", "equivalent_wavevectors": 2, "frequency_cm-1": 21, "speed_km_per_s": 3.9, "lifetime_ps": 140, "percent_of_heat": 1.6}], "heat_capacity_weighted_anharmonic_linewidth_percent_of_frequency": 0.88, "cubic_forces_at_classical_thermal_displacements_percent_of_harmonic": 20, "four_phonon_percent_of_heat_carrying_phonons_scattering": 23, "tunnelling_percent_of_conductivity": 1}, "ground_state": {"method": "r²SCAN+rVV10", "program": "dft", "energy_above_hull_meV_per_atom": 33, "magnetic_order": "none"}, "notes_on_the_results": {"notes": ["The conductivity would be 37% higher without four-phonon scattering, and unchanged in the relaxation-time approximation.", "Our own correction for the longest sound waves, which phono3py's mesh samples poorly, gives 11% of the conductivity.", "Tunnelling isn't calculated again for the mean values without four-phonon scattering, with one isotope of each element and in grains, but is held at 0.13 W/(m K).", "By the fitted force constants, the lowest optical mode at Γ is 50 cm⁻¹, moving the atoms mostly perpendicular to c, with 75% of its kinetic energy on In and 21% on Ge; and the lowest mode of the waves that double the cell, at q = (1/2, 1/2, 0), is 38 cm⁻¹, moving the atoms mostly perpendicular to c, with 73% of its kinetic energy on In and 19% on Ge. Under 40 cm⁻¹ the fit can be off by tens of cm⁻¹, and can hide a weak instability.", "A separate calculation of its harmonic spectrum, by frozen waves, found no imaginary mode at its own wavevectors.", "The remaining notes are on the crystal's structure and ground state.", "In r²SCAN+rVV10, a gap as narrow as this crystal's is often half the real one, or less."]}, "run_times": {"this_property": ["Drawing of randomly displaced supercells: 1 s on 4 vCPUs (AMD EPYC).", "r²SCAN+rVV10 single point, 73 runs: from 9 s (24 atoms, 36 k-points) to 50 s (40 atoms, 60 k-points) on 16 vCPUs, summing to 25 min.", "r²SCAN+rVV10 single point, 65 runs: from 23 s (32 atoms, 18 k-points) to 6.3 min (40 atoms, 32 k-points) on 4 vCPUs, summing to 76 min.", "r²SCAN+rVV10 single point, 6 runs: from 3 s (40 atoms, 16 k-points) to 4 s (40 atoms, 24 k-points) on one H100 GPU, summing to 20 s.", "r²SCAN DFPT permittivity and Born charges with their ground state (8 atoms, 200 k-points, further k-points of its own for the field's response): 33 s on 16 vCPUs (AMD EPYC).", "phono3py and FourPhonon, phonon Boltzmann transport with three-phonon scattering and randomly sampled four-phonon processes, after a fit of force constants to given forces (8 atoms, 1,210 three-phonon q-points): 2.9 min on 16 vCPUs (AMD EPYC).", "Together these used 13 vCPU-hours and 20 s of an H100."]}}